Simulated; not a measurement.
{"formula": "SrMg2NiF8", "space_group": "Cmmm", "property": "magnetic ground state among collinear orders", "method": {"name": "r²SCAN+U (U = 2.4 eV on Ni)", "program": "dft", "known_error": "On oxides and halides with a U in our tests, it told rightly whether a magnet has a net moment or is an antiferromagnet in 158 of 184, missed measured ordered moments by 0.3 μB on average, and gave an order to 10 of 11 that really have none. Its competing phases and elements may have used any of our builds. Put on one zero, their energies agreed within 0.13 meV per atom in nine of ten, but about one magnetic run in fifty ended in another state."}, "notes": ["The moments are spins alone, and a site's is that within a sphere whose radius is about 0.4 of its atom's shortest bond.", "In our tests on five chlorides and bromides, the gap in r²SCAN with a U was up to 1.5 eV too narrow. We have tested no fluoride, whose gap may be several eV too narrow."], "caution": "Some of these results are doubtful; see the notes after them.", "structure": {"cell": {"a": 6.789, "b": 7, "c": 6.477}, "sites": [["Sr", "2a", 0, 0, 0], ["Mg", "4l", 0, 0.5, 0.2648], ["Ni", "2d", 0, 0, 0.5], ["F", "4i", 0, 0.3327, 0], ["F", "4j", 0, 0.3014, 0.5], ["F", "8o", 0.2129, 0, 0.2864]], "relaxed_in": "r²SCAN+U (U = 2.4 eV on Ni)", "starting_structure": "a calculated one from the Alexandria database"}, "values": {"magnetic_order": "antiferromagnetic", "kind_of_order_is_decided_in_this_method": false, "net_moment_μB_per_formula_unit": 0.0, "site_moments_μB": {"Ni": [1.76, -1.76]}, "list_of_orders": [{"order": "the ground state's order (spins opposed in half of the Ni–Ni pairs at 4.88 Å and all at 6.48 Å)", "energy_meV_per_magnetic_atom": -0.3}, {"order": "spins opposed in half of the Ni–Ni pairs at 4.88 Å and none at 6.48 Å", "energy_meV_per_magnetic_atom": -0.3}, {"order": "spins opposed in none of the Ni–Ni pairs at 4.88 Å and all at 6.48 Å", "energy_meV_per_magnetic_atom": 0.0}, {"order": "spins opposed in all of the Ni–Ni pairs at 4.88 Å and all at 6.48 Å", "energy_meV_per_magnetic_atom": 0.0}, {"order": "parallel spins", "energy_meV_per_magnetic_atom": 0}]}, "ground_state": {"method": "r²SCAN+U", "program": "dft", "energy_above_hull_meV_per_atom": 94}, "notes_on_the_results": {"notes": ["By their coarse meshes of k-points, the list's energies can be several meV off.", "The lowest orders that were compared lie within 1 meV per magnetic atom of each other, so in this method the crystal would order only below about 10 K, if at all, unless other pairs of spins couple more strongly.", "The magnetic order is undecided, since the lowest states are too close to rank with confidence. One of them has a net moment of 2.0 μB per formula unit, and the values are for another. Spins are opposed in half of the Ni–Ni pairs at 4.88 Å and in all at 6.48 Å. The spins form alternating (111) layers, 3.9 Å apart.", "This is the lowest state found from seven collinear starts. The list's distances and energies, per Ni, are from rougher runs with fewer k-points, on the structure relaxed from parallel spins. With the full k-points, and relaxed only where that promised a gain, this state lies 0.3 meV per Ni below parallel spins. Relaxing this order promised next to no gain, so its structure is the one to which the parallel start relaxed. The gap depends on the order: in r²SCAN+U and on the same k-points, another state, with a net moment of 2.0 μB per formula unit, has a gap that is 0.14 eV narrower. The list leaves out further states, from 0.0 up."]}}